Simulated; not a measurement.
{"formula": "BaSr2Eu2Cl10", "space_group": "I4/mmm", "property": "Mössbauer parameters", "of": {"nucleus": "151Eu"}, "method": {"name": "r²SCAN+rVV10", "program": "dft", "known_error": "In our tests its isomer shifts missed 26 measured ones by 1.3 mm/s on average, of a range of 14."}, "notes": ["The parameters are for atoms at rest. Velocities are for the γ ray of 21.54 keV. The coupling is eQVzz, for the ground level's tabulated quadrupole moment Q of +903 mb (Stone, IAEA, INDC(NDS)-0833, 2021).", "The isomer shift is against EuF₃, from the density at the nucleus by a straight line that is fitted to the measured shifts of 26 sites. It spreads the shifts of Eu(II) about half as widely again as they are measured. For Eu(III) it has held only in oxides and a fluoride. Beside Cl and Br, r²SCAN left that ion partly divalent, and its shift 4 mm/s too low. We haven't compared this nucleus's calculated couplings with measured ones.", "Spin–orbit coupling is left out, which can move the gradients at and beside Eu. In our tests it moved some heavy elements' by next to nothing, and Bi's in Bi₂Se₃ by over half.", "The gradients are those of the magnetic state, whose order, uneven filling of the orbitals or slight distortion can give a site a gradient or an asymmetry that the structure's symmetry forbids.", "The remaining notes are on the crystal's structure and ground state.", "r²SCAN can make the volume of a compound of divalent Eu 5% too small.", "r²SCAN puts europium's filled 4f states too high, so the real gap may be much wider than r²SCAN's.", "r²SCAN+rVV10 can choose the wrong magnetic order, or give one to a crystal that really has none."], "caution": "The crystal's structure or ground state is in some doubt; see the notes after the results.", "structure": {"cell": {"a": 4.941, "c": 35.106}, "sites": [["Ba", "2a", 0, 0, 0], ["Sr", "4e", 0, 0, 0.2006], ["Eu", "4e", 0, 0, 0.3975], ["Cl", "4d", 0, 0.5, 0.25], ["Cl", "8g", 0, 0.5, 0.0539], ["Cl", "8g", 0, 0.5, 0.1513]], "relaxed_in": "r²SCAN+rVV10", "starting_structure": "a calculated one, made by putting other elements into a structure from the Materials Project or the Crystallography Open Database and relaxing it with the learned potential PET-OMat"}, "values": {"sites": {"Eu": {"isomer_shift_mm_per_s": -14.9, "quadrupole_coupling_mm_per_s": 1.11, "Vzz_1e21_V_per_m2": 0.88, "asymmetry": 0, "Vzz_axis": "along c"}}}, "ground_state": {"method": "r²SCAN+rVV10", "program": "dft", "energy_above_hull_meV_per_atom": 23, "magnetic_order": "ferromagnetic", "kind_of_order_is_decided_in_this_method": false}, "notes_on_the_results": {"notes": ["No hyperfine field is given, since in our tests at Eu and Gd its contact part was 3 to 8 times the whole measured field.", "The remaining notes are on the crystal's structure and ground state.", "The magnetic order is undecided, since the lowest states are too close to rank with confidence.", "The gap depends on the order: in r²SCAN+rVV10 and on the same k-points, another state, with opposed spins and no net moment, has a gap that is 0.07 eV wider."]}, "run_times": {"this_property": ["r²SCAN+rVV10 single point with electric field gradients (15 atoms, 128 k-points, spin-polarised): 49 s on 16 vCPUs (Intel Xeon)."]}}